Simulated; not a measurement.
{"film": "TiSi", "face": "TiSi(210)", "precursor": "Ti(N(CH3)2)4", "co_reactants": ["SiH3CH3"], "about": "A calculated cycle of thermal atomic layer deposition (ALD), in growth on one face of the film itself, so it says nothing of nucleation on another material. Its values are calculated, and use a measurement only where they say so. The precursor and the process may never have been tried, and volatility wasn't calculated. * marks an adsorbed species, (g) a gas and (s) a solid. Formulas show which atoms are joined, and no multiple bonds.", "caveat": "In rev-vdW-DF2's tests of this slab with Cl, CO and an adatom, a finer k-mesh than the energies' moved an energy of adsorption by up to 0.005 eV (0.3%), a wider cell (where the site was the same) by 0.006 eV (0.4%), and more held layers by 0.03 eV (1.6%), where the percentages are of those energies' mean size.", "series": ["Thermal ALD on TiSi(210) with SiH3CH3, in which the metal's precursor changes", "Thermal ALD on TiSi(210) from Ti(N(CH3)2)4, in which the co-reactant changes", "Thermal ALD from Ti(N(CH3)2)4 and SiH3CH3, in which the film or its face changes"], "conditions": "Ti(N(CH3)2)4 at 10 Pa for 2 s, then SiH3CH3 at 100 Pa for 10 s, each followed by 5 s in vacuum.", "method": {"slab": "The slab was cut from the crystal at rev-vdW-DF2's lattice (a = 6.520, b = 3.632, c = 4.994 Å), and is 8.2 Å thick, with its lowest 56% of atoms held and Si outermost. In rev-vdW-DF2 it had the lowest surface energy of 38 endings of 9 low-index faces that aren't polar, each in its smallest cell, at chemical potentials midway between those of the film's equilibria with its two neighbouring solids.", "dft": "Plane-wave PAW DFT in our DFT code. Each adsorbed fragment and each step was calculated alone on a slab about 11 to 14 Å wide. Learned potentials proposed poses and paths, and rev-vdW-DF2 gave the structures and the adsorbates' harmonic vibrations. r²SCAN+rVV10, optB88-vdW and RPBE are single points on those. optB88-vdW is close kin to rev-vdW-DF2, so their agreement shows little. RPBE has no dispersion, and can leave a molecule unbound on those structures, which acts as a false barrier to its landing, so its kinetics means little for bulky precursors.", "network": "The steps were listed by rule: the loss of each ligand, the scissions of small fragments, chosen transfers of H and of ligands, and the ways to volatile products. A step outside that list may be faster. A metal complex or silane that any of our cycles doses is taken only in the pose in which it lands, even where a step makes it on the face. Some have a form that is lower by 0.2 to about 2 eV, so such a step can be far too slow. A larger ligand breaks down only by the one or two routes that a rough search with the learned potential PET-MAD found easiest, and takes H in one order. That choice matters: for one Ru precursor, adding other cycles' carbon fragments cut the growth 7 to 600 times, and the precursor's own deposition thousands of times.", "rates": "Harmonic transition-state theory, on the adsorbates' own modes less a saddle's lowest, with those under 50 cm⁻¹ raised to that, and ideal gases with their full entropy. There's no tunnelling, and equivalent paths count once. Diffusion and a molecule's landing in its adsorbed state are assumed to have no barrier. An atom joins or leaves a solid, with no barrier, as a bare adatom. On a flat face a lone one usually lies well above the solid, so the last ligand may leave more easily at a real step or island. A metal atom can also do so with one of the face's O, as at a kink, and in a further run with one halogen. Either can give etching, which may or may not be real. Where DFT's layers of a compound film's own elements, or of Al or Zn, gather into islands, atoms also pass straight between those and the solids, which can speed etching as well as growth, though a step's values are a lone adatom's. Other atoms first have to leave theirs.", "simulation": "Our own mean-field rate equations, with 15 sites a nm² and nothing fitted to measurements, ran from the clean face for up to 100 cycles. Residues can go on building up for thousands, so even a growth that isn't marked as still changing may later fall, or stop. By-products never return, one with a metal, Si or B but no C or H leaves no faster than its vapour pressure in that functional allows (where it isn't also a reactant, and the calculated solids and 100 Pa of O2 can make it up; RPBE's is often many powers of ten above the others', and can give false etching), and the face keeps its structure. In a cycle, residues stay on top and block the face, and a solid that their chemical potentials favour is only noted. The precursor was also run by itself, on the steps that all its cycles on this face share, and once more with its metal's carbides, nitrides, oxides and phosphides free to grow and one atomic layer of the film within reach. Any carbon of its own can also become graphite, with no barrier, in a third such run, and in no other. In those three its own O, and its N except on a nitride, are crowded as its other fragments are. No other solid has a surface of its own, so the model can miss the growth of an oxide that ends a real window. The cycles ended sooner only where they repeated exactly, or were very slow to integrate. Any others are marked as still changing if their deposit varied by over 5% plus 0.005 atoms a nm² in the last 30, unless they swing. A swing's mean can depend on the time steps. The metal and each calculated compound of the film's two elements can grow, with no barrier to nucleation or to mixing, though a bare metal atom reaches a compound only through its pure solid, and one atomic layer of the earlier film can react in each cycle, or in the whole of a reactant's run by itself. Many windows rest on that depth. Si or B that nothing takes up stays adsorbed, so its dose limits itself by assumption. Bare foreign adatoms that are under 1e-20 a site name no solid, unless the face also holds islands of them, or bare carbon chains.", "crowding": "A fragment's binding weakens as in DFT's layers of it, or of one with the same two or more atoms other than H, and steeply beyond the densest, which a small cell can make too sharp for a large ligand. Any other, and NH3, is raised by the layer's spreading pressure times its van der Waals footprint, and if it's volatile by at most its binding. Any attraction in DFT's layers is left out, unless single atoms gather into islands. A gas with a calculated vapour pressure counts as volatile above 1e-4 Pa, a sharp switch that can itself start or stop the growth. Only this cycle's own layers lend their curves, so another cycle on this face may crowd the same fragment differently. A molecule that may lie on top of the layer takes almost no room, so one that evaporates slowly can pile up past a layer. A metal complex's saddle is raised as its reactants are, and any other by the mean of its two sides. There are no hydrogen bonds between unlike species, so NH3 and H2O are hindered too much. In 5678 of our rev-vdW-DF2 calculations of a fragment or a saddle in a layer of another, made after this rule was chosen, the mean rise was 0.52 eV, and 0.80 eV by this rule, whose mean error was 0.50 eV (77% of the rises' mean size). 40% of those layers were of O, CO, Cl or F, and 75% on pure metals. A full layer can jam, since a step's products need their whole size in it, which can give a false lack of growth. Growth can be very sensitive to those sizes: making one residue 7% smaller cut one cycle's a hundredfold, and giving fragments that differ only in H their own sizes, in place of one, moved some onsets by over 200 K, in several functionals alike. The model also assumes that H crowds only H, that bare metal atoms crowd only each other, that a co-reactant's own O, N, halogen, Si, B, Al or Zn species crowd only each other (but for O beside a halide or oxide precursor), and that all the rest crowd each other. In DFT's layers those groups do crowd each other. The assumption stands in for a real layer's defects and for reactions on top of it, so the groups' amounts can add up to more than a real face holds. One further run has a single group. Where a layer was calculated in two cells, and its lone fragment binds more strongly in the wider one than in the narrower, that gain is left out, as is any smaller repulsion."}, "checks_against_measurements": ["This model missed our pass mark against published processes (70% of each outcome right, and temperatures within 50 K, better than guessing their median and 75% in order). So did an earlier version, whose cases guided its changes. It ran at its own doses, on flat faces, and is fitted to no case, but wasn't built blind to any. Growth counted, self-limited or not, at any temperature that the paper tried, unless one foreign solid stayed favoured. The figures are rev-vdW-DF2's. Its new cases are too few for a pass. Of 6 processes that grew the metal, it grew it in 3, but all of those are just old cases with one more dose. In 6 that grew an oxide or a nitride, it grew no metal, but nothing else either. For 7 precursors, its temperatures of decomposition were a mean 219 K from the published ones (42% of the absolute temperature; +162 K with its sign), or 120 K (23%; +40 K) if their carbon can become graphite, against 85 K for guessing their median. Many of the published ones are only upper bounds, and one is disputed. On the old cases, which are no test of the changes, it grew the metal in 19 of the 24 that did (RPBE in 4, and rev-vdW-DF2 in 2 if every adsorbate crowds every other), and wrongly in 3 of the 11 that didn't. It was off by 78 K (16%; +58 K) in 18 lowest reported temperatures of growth, against 47 K for guessing, and by 267 K (50%; +255 K) in 8 of decomposition, or 126 K (24%; +37 K) with graphite, against 86 K. Temperatures outside 50 to 650 °C count as those ends, and without graphite 9 of the 15 precursors didn't decompose below 650 °C. Most of the processes that grew the metal burn the ligands of Ru, Rh or Ir, and none confirms the model's growth from a chloride, or of a silicide or an aluminide.", "The model also missed our pass mark on published processes for Co, Cu, Ni, Pt, W and four nitrides, with no silicide or aluminide among them. They were listed beforehand, but the model was then changed after runs on closely related cycles, and a few weren't calculated. In rev-vdW-DF2 it grew the metal in 13 of 15 that did (7 if every adsorbate crowds every other, and 4 in RPBE), though two of those were only a Cu precursor's own decomposition. The count stayed at 13 until more of nitrogen's steps were added, which made it 14, but that came after these results had been seen, so the gain is no test. It grew the metal in just 2 of 12 more that had been set aside as poorer tests. It grew a conducting nitride in 2 of 10 that did, and only from 450 °C. Of 28 that gave an oxide, another nitride or nothing, it wrongly grew the conductor in 11 (4 with that crowding), and nothing in 14. With O₂ or O₃ as the only co-reactant, all 12 processes of Co, Cu, Ni and W really gave oxides, but it gave the metal in 7. It was off by a mean 122 K (23% of the absolute temperature; +89 K with its sign) in 11 lowest reported temperatures of growth, most of all on the nitrides, against 79 K for guessing their median. In 11 temperatures of decomposition, many only bounds and none on Cu or Ni, it was off by 264 K (51%; +264 K), or 135 K (26%; +84 K) with graphite, against 66 K. Those figures count as 650 °C the 2 that didn't grow below that, and the 7 that didn't decompose (1 with graphite).", "Against the tabulated enthalpies of 26 whole reactions of 12 precursors (halides, carbonyls and RuO₄), for each molecule of precursor, the mean absolute error was 1.57 eV (47% of the mean size) in rev-vdW-DF2, 1.59 (47%) in r²SCAN+rVV10, 1.94 (57%) in optB88-vdW and 1.76 (52%) in RPBE. Every one was too far uphill in every method, so the methods' spread doesn't show this error. VASP repeated three of them in all but RPBE, and was a further 0.05 to 0.36 eV uphill (2% to 13% of the error). In rev-vdW-DF2, 93 differences between them of over 0.3 eV (5.1 on average) were 15% off, and 95% had the right sign. So rev-vdW-DF2 missed our pass mark (0.5 eV and 15%). For 3 that burn two precursors' ligands, the mean absolute error was 5.53 eV (8.9% of the mean size) in rev-vdW-DF2, 4.46 (7.1%) in r²SCAN+rVV10, 5.67 (9.1%) in optB88-vdW and 4.88 (7.8%) in RPBE. So rev-vdW-DF2 missed our pass mark (the same).", "Against 15 barriers of small molecules on Ru, Rh, Ir and NiAl, derived from measurements (three are those of functionals that match molecular beams, one of them RPBE), the mean absolute error was 0.41 eV (46% of the mean size) in rev-vdW-DF2, 0.50 (55%) in r²SCAN+rVV10, 0.35 (39%) in optB88-vdW and 0.16 (18%) in RPBE. On average rev-vdW-DF2 put the 7 from the gas 0.56 eV (77%) too low, the 5 splittings on the surface 0.29 eV (31%) too low and the 3 recombinations 0.28 eV (22%) too high. In rev-vdW-DF2, 29 differences between them of over 0.2 eV (0.87 on average) were 58% off, and 86% had the right sign. So rev-vdW-DF2 missed our pass mark (0.2 eV and 25%, with differences under 50% off and 85% right in sign). RPBE met it. Trends between faces are barely tested. No measured case had a halogen, a precursor or a large ligand, or was on Mo or a silicide.", "Against 9 binding energies of H, O and small molecules on Ru, Rh and Ir, derived from measurements, the mean absolute error was 0.33 eV (29% of the mean size) in rev-vdW-DF2, 0.49 (43%) in r²SCAN+rVV10, 0.33 (29%) in optB88-vdW and 0.29 (25%) in RPBE. In rev-vdW-DF2, all of them were too strong. RPBE's error is mostly that of NH₃ and two alkanes, which it binds too weakly or not at all. In rev-vdW-DF2, 7 differences between them of over 0.2 eV (0.61 on average) were 25% off, and 100% had the right sign. So rev-vdW-DF2 missed our pass mark (0.2 eV and 25%, with differences under 50% off and 85% right in sign). Trends between faces are barely tested. No measured case had a halogen, a precursor or a large ligand, or was on Mo or a compound."], "this_network": {"fragments": 59, "steps": {"with a saddle": 94, "with an estimated top": 2}, "layers": 16}, "how_steps_are_given": "Each functional's list is the reaction energy and the barrier (electronic, in eV), and log10 of the rate constant per second at 200, 300 and 400 °C. All are for the bare face, and count from reactants that lie apart, so crowding changes them. A rate is the constant times each reactant's coverage, and a landing's is for one site at its dose's pressure. The bonds and the prefactor are rev-vdW-DF2's, and the prefactor goes with the electronic barrier at 300 °C. The lists of fastest steps rank only scissions, chosen transfers and desorption, and not additions or most other reverse steps, which may be faster.", "cycle": {"simulation": "rev-vdW-DF2's at 400 °C", "outcome": "no growth of TiSi, with solid SiC favoured", "route": "A closed route for one unit of film, which doesn't run at any useful rate. It's pieced together from the commonest steps in any of that simulation's cycles, with a preference for taking up a co-reactant and for ordinary by-products.", "net": {"reaction": "Ti(N(CH3)2)4(g) + SiH3CH3(g) → TiSi(s) + 4 CH3NCH2(g) + 3 H2(g) + CH4(g)", "electronic energy, and free energy at 200, 300 and 400 °C with each gas at 1 bar, in eV": {"rev-vdW-DF2": [4.62, 0.16, -0.63, -1.42], "r²SCAN+rVV10": [5.19, 0.74, -0.05, -0.85], "optB88-vdW": [4.9, 0.45, -0.34, -1.14], "RPBE": [3.73, -0.72, -1.51, -2.31]}, "agreement": "The functionals agree on the sign at 300 °C, where they differ by up to 1.46 eV, or 231% of its mean size.", "by_other_methods": {"about": "Enthalpy at 298 K, partly from measurement. The gases and the solid's free atoms are in each method, in Gaussians, with rev-vdW-DF2's vibrations. The atoms condense by their elements' measured enthalpies of sublimation (CRC Handbook, 2000), and a compound forms from its elements in rev-vdW-DF2. It has no spin–orbit coupling, whose lowering of a heavy atom would put deposition further downhill. No rate or simulation uses it. Against the tabulated enthalpies of 12 reductions of gaseous halides and oxides by H₂, the mean absolute error was 0.46 eV (20% of the mean size) in ωB97M-V, 0.55 (23%) in ωB97M(2) and 0.35 (15%) in CCSD(T). So ωB97M-V missed our pass mark (0.5 eV and 15%). On the 26 reactions by which the slabs' methods were checked, the mean absolute error was 0.72 eV (21% of the mean size) in ωB97M-V, 0.85 (25%) in ωB97M(2) and 0.32 (9.4%) in CCSD(T). On the 3 that burn ligands, the mean absolute error was 1.68 eV (2.7% of the mean size) in ωB97M-V, 1.68 (2.7%) in ωB97M(2) and 0.32 (2.1%) in CCSD(T) (on the 1 that gave a value). No scored case had Rh or Ir.", "enthalpy_at_25_°C_eV": {"CCSD(T)": 3.94, "ωB97M-V": 3.45, "ωB97M(2)": 3.85}}}, "doses": [{"dose": "Ti(N(CH3)2)4", "sum": "Ti(N(CH3)2)4(g) + Si* → TiSi(s) + 4 CH3NCH2(g) + 2 H2(g)", "steps": [{"step": "Ti(N(CH3)2)4(g) → Ti(N(CH3)2)4*", "rev-vdW-DF2": [-1.87, 0.0, 3.7, 3.7, 3.7], "r²SCAN+rVV10": [-2.05, 0.0, 3.7, 3.7, 3.7], "optB88-vdW": [-2.05, 0.0, 3.7, 3.7, 3.7], "RPBE": [0.63, 0.63, -12.9, -11.5, -10.4]}, {"step": "Ti(N(CH3)2)4* → Ti(N(CH3)2)3* + N(CH3)2*", "rev-vdW-DF2": [-0.96, 0.0, 11.8, 11.8, 11.8], "r²SCAN+rVV10": [-0.93, 0.0, 11.7, 11.7, 11.7], "optB88-vdW": [-0.81, 0.0, 11.9, 11.9, 11.9], "RPBE": [-0.81, 0.0, 12.5, 12.4, 12.3], "bonds_at_the_saddle": "Ti–N 2.72 Å", "log10_prefactor": 11.8}, {"step": "Ti(N(CH3)2)3* → Ti(N(CH3)2)2* + N(CH3)2*", "rev-vdW-DF2": [0.4, 0.94, 4.4, 6.2, 7.4], "r²SCAN+rVV10": [0.5, 0.96, 4.3, 6.0, 7.3], "optB88-vdW": [0.51, 0.92, 4.6, 6.3, 7.5], "RPBE": [0.48, 0.66, 7.4, 8.6, 9.5], "bonds_at_the_saddle": "Ti–N 3.58 Å", "log10_prefactor": 14.5}, {"step": "Ti(N(CH3)2)2* → Ti(CH3NCH2)(N(CH3)2)* + H*", "rev-vdW-DF2": [0.11, 0.67, 7.0, 8.0, 8.8], "r²SCAN+rVV10": [0.1, 0.73, 6.3, 7.5, 8.3], "optB88-vdW": [0.11, 0.69, 6.7, 7.8, 8.6], "RPBE": [0.21, 0.76, 6.0, 7.2, 8.0], "bonds_at_the_saddle": "C–H 1.65 Å", "log10_prefactor": 13.9}, {"step": "Ti(CH3NCH2)(N(CH3)2)* → Ti(N(CH3)2)* + CH3NCH2*", "rev-vdW-DF2": [1.0, 1.34, -1.3, 1.2, 3.0], "r²SCAN+rVV10": [1.05, 1.42, -2.2, 0.4, 2.3], "optB88-vdW": [1.09, 1.32, -1.2, 1.3, 3.1], "RPBE": [1.13, 1.26, -0.5, 1.9, 3.5], "bonds_at_the_saddle": "Ti–N 3.58 Å", "log10_prefactor": 13.0}, {"step": "Ti(N(CH3)2)* → Ti(CH3NCH2)* + H*", "rev-vdW-DF2": [0.21, 0.72, 5.8, 6.9, 7.6], "r²SCAN+rVV10": [0.34, 0.87, 4.3, 5.6, 6.6], "optB88-vdW": [0.29, 0.84, 4.6, 5.8, 6.8], "RPBE": [0.39, 0.89, 4.0, 5.4, 6.4], "bonds_at_the_saddle": "C–H 1.53 Å", "log10_prefactor": 13.2}, {"step": "Ti(CH3NCH2)* → Ti* + CH3NCH2*", "rev-vdW-DF2": [0.77, 1.25, 0.2, 2.4, 4.0], "r²SCAN+rVV10": [0.71, 1.2, 0.6, 2.8, 4.4], "optB88-vdW": [0.83, 1.24, 0.2, 2.5, 4.1], "RPBE": [0.93, 1.32, -0.6, 1.8, 3.5], "bonds_at_the_saddle": "Ti–N 3.20 Å", "log10_prefactor": 13.4}, {"step": "N(CH3)2* → CH3NCH2* + H*", "times": "2", "rev-vdW-DF2": [0.1, 0.96, 4.1, 5.6, 6.7], "r²SCAN+rVV10": [0.16, 1.05, 3.1, 4.8, 6.0], "optB88-vdW": [0.2, 1.04, 3.2, 4.9, 6.1], "RPBE": [0.38, 1.08, 2.8, 4.5, 5.8], "bonds_at_the_saddle": "C–H 1.74 Å", "log10_prefactor": 14.1}, {"step": "CH3NCH2* → CH3NCH2(g)", "times": "4", "rev-vdW-DF2": [1.72, 1.72, 0.3, 3.3, 5.5], "r²SCAN+rVV10": [1.78, 1.78, -0.3, 2.9, 5.1], "optB88-vdW": [1.66, 1.66, 1.0, 3.9, 6.0], "RPBE": [0.65, 0.65, 11.7, 12.8, 13.1], "log10_prefactor": 18.5}, {"step": "2 H* → H2*", "times": "2", "rev-vdW-DF2": [0.11, 0.74, 6.3, 7.6, 8.5], "r²SCAN+rVV10": [0.14, 0.79, 5.8, 7.2, 8.2], "optB88-vdW": [0.07, 0.74, 6.3, 7.6, 8.6], "RPBE": [-0.01, 0.69, 6.8, 8.0, 8.9], "bonds_at_the_saddle": "H–H 1.36 Å", "log10_prefactor": 14.1}, {"step": "H2* → H2(g)", "times": "2", "rev-vdW-DF2": [0.38, 0.38, 11.3, 11.9, 12.2], "r²SCAN+rVV10": [0.42, 0.42, 10.9, 11.5, 12.0], "optB88-vdW": [0.36, 0.36, 11.6, 12.1, 12.4], "RPBE": [0.17, 0.17, 13.0, 13.1, 13.1], "log10_prefactor": 15.2}, {"step": "Ti* → Ti(s)", "reaction_energy_eV": {"rev-vdW-DF2": -1.12, "r²SCAN+rVV10": -0.99, "optB88-vdW": -1.12, "RPBE": -1.08}}, {"step": "Ti(s) + Si* → TiSi(s)", "reaction_energy_eV": {"rev-vdW-DF2": -1.76, "r²SCAN+rVV10": -1.96, "optB88-vdW": -1.72, "RPBE": -1.75}}]}, {"dose": "SiH3CH3", "sum": "SiH3CH3(g) → H2(g) + CH4(g) + Si*", "steps": [{"step": "SiH3CH3(g) → SiH3CH3*", "rev-vdW-DF2": [-1.17, 0.0, 5.1, 5.0, 5.0], "r²SCAN+rVV10": [-1.23, 0.0, 5.1, 5.0, 5.0], "optB88-vdW": [-1.09, 0.0, 5.1, 5.0, 5.0], "RPBE": [-0.38, 0.0, 4.8, 4.3, 4.0]}, {"step": "SiH3CH3* → SiH2CH3* + H*", "rev-vdW-DF2": [-0.16, 0.26, 11.1, 11.5, 11.8], "r²SCAN+rVV10": [-0.18, 0.31, 10.6, 11.1, 11.4], "optB88-vdW": [-0.1, 0.28, 10.9, 11.3, 11.6], "RPBE": [-0.12, 0.3, 10.7, 11.2, 11.5], "bonds_at_the_saddle": "Si–H 2.15 Å", "log10_prefactor": 13.8}, {"step": "SiH2CH3* → SiHCH3* + H*", "rev-vdW-DF2": [0.13, 0.26, 11.1, 11.5, 11.8], "r²SCAN+rVV10": [0.16, 0.3, 10.6, 11.1, 11.4], "optB88-vdW": [0.15, 0.29, 10.7, 11.2, 11.5], "RPBE": [0.17, 0.28, 10.8, 11.3, 11.6], "bonds_at_the_saddle": "Si–H 2.00 Å", "log10_prefactor": 13.8}, {"step": "SiHCH3* → SiCH3* + H*", "rev-vdW-DF2": [0.36, 0.61, 7.9, 8.9, 9.6], "r²SCAN+rVV10": [0.44, 0.66, 7.4, 8.5, 9.3], "optB88-vdW": [0.4, 0.64, 7.6, 8.7, 9.4], "RPBE": [0.61, 0.64, 6.5, 7.6, 8.4], "bonds_at_the_saddle": "Si–H 2.11 Å", "log10_prefactor": 14.2}, {"step": "SiCH3* → CH3* + Si*", "rev-vdW-DF2": [0.26, 0.96, 3.7, 5.5, 6.7], "r²SCAN+rVV10": [0.27, 1.02, 3.1, 5.0, 6.3], "optB88-vdW": [0.32, 0.95, 3.9, 5.6, 6.8], "RPBE": [0.36, 0.92, 4.2, 5.9, 7.0], "bonds_at_the_saddle": "C–Si 2.72 Å", "log10_prefactor": 13.9}, {"step": "CH3* + H* → CH4*", "rev-vdW-DF2": [-0.4, 0.74, 6.3, 7.7, 8.6], "r²SCAN+rVV10": [-0.43, 0.77, 5.9, 7.4, 8.4], "optB88-vdW": [-0.48, 0.7, 6.7, 8.0, 8.9], "RPBE": [-0.74, 0.55, 8.2, 9.3, 10.0], "bonds_at_the_saddle": "C–H 1.69 Å", "log10_prefactor": 14.1}, {"step": "CH4* → CH4(g)", "rev-vdW-DF2": [0.25, 0.25, 12.0, 12.2, 12.4], "r²SCAN+rVV10": [0.29, 0.29, 11.5, 11.9, 12.1], "optB88-vdW": [0.27, 0.27, 11.7, 12.1, 12.3], "RPBE": [-0.12, 0.0, 13.0, 13.1, 13.1], "log10_prefactor": 14.4}, {"step": "2 H* → H2*", "values": "as above"}, {"step": "H2* → H2(g)", "values": "as above"}]}]}, "competing_reactions": {"fastest_steps_of_each_reactant_and_ligand": {"Ti(N(CH3)2)4*": [{"step": "Ti(N(CH3)2)4* → Ti(N(CH3)2)3* + N(CH3)2*", "values": "as above"}, {"step": "Ti(N(CH3)2)4* → Ti(CH3NCH2)(N(CH3)2)3* + H*", "rev-vdW-DF2": [-0.03, 0.67, 7.0, 8.0, 8.7], "r²SCAN+rVV10": [0.04, 0.75, 6.2, 7.3, 8.1], "optB88-vdW": [0.19, 0.75, 6.1, 7.3, 8.1], "RPBE": [0.69, 0.77, 5.2, 6.3, 7.0], "bonds_at_the_saddle": "C–H 1.72 Å", "log10_prefactor": 13.9}, {"step": "Ti(N(CH3)2)4* + H* → Ti(N(CH3)2)3* + HN(CH3)2*", "rev-vdW-DF2": [-1.27, 0.65, 6.4, 7.6, 8.5], "r²SCAN+rVV10": [-1.31, 0.75, 5.4, 6.8, 7.8], "optB88-vdW": [-1.16, 0.73, 5.5, 6.9, 7.9], "RPBE": [-1.39, 0.51, 7.9, 8.9, 9.6], "bonds_at_the_saddle": "Ti–N 3.82 Å, N–H 1.49 Å", "log10_prefactor": 13.4}, {"step": "Ti(N(CH3)2)4* → Ti(N(CH3)2)4(g)", "rev-vdW-DF2": [1.87, 1.87, 3.0, 6.3, 8.5], "r²SCAN+rVV10": [2.05, 2.05, 1.1, 4.7, 7.2], "optB88-vdW": [2.05, 2.05, 1.1, 4.7, 7.1], "RPBE": [-0.63, 0.0, 13.0, 13.1, 13.1], "log10_prefactor": 22.7}], "SiH3CH3*": [{"step": "SiH3CH3* → SiH2CH3* + H*", "values": "as above"}, {"step": "SiH3CH3* → SiH3CH3(g)", "rev-vdW-DF2": [1.17, 1.17, 4.7, 6.8, 8.2], "r²SCAN+rVV10": [1.23, 1.23, 4.2, 6.3, 7.8], "optB88-vdW": [1.09, 1.09, 5.6, 7.5, 8.8], "RPBE": [0.38, 0.38, 13.0, 13.1, 13.1], "log10_prefactor": 17.1}, {"step": "SiH3CH3* → SiH3* + CH3*", "rev-vdW-DF2": [0.37, 1.14, 0.8, 2.8, 4.3], "r²SCAN+rVV10": [0.38, 1.21, 0.1, 2.3, 3.8], "optB88-vdW": [0.44, 1.2, 0.2, 2.4, 3.9], "RPBE": [0.62, 1.35, -1.4, 1.1, 2.8], "bonds_at_the_saddle": "C–Si 2.27 Å", "log10_prefactor": 12.9}], "N(CH3)2*": [{"step": "N(CH3)2* → CH3NCH2* + H*", "values": "as above"}]}, "the_precursor_alone": {"about": "One dose and purge of the precursor on the clean face at 400 °C, in rev-vdW-DF2's simulation.", "gases_given_off_less_taken_up_per_nm2": {"H2(g)": 15, "HCN(g)": 3.8, "CH3NCH2(g)": 2.8, "Ti(N(CH3)2)4(g)": -2.1, "HN(CH3)2(g)": 0.33, "C2H2(g)": 0.026}, "left_on_each_nm2": {"C2*": 3.4, "N*": 1.5}, "one_of_its_routes": "4 TiSi(s) + Ti(N(CH3)2)4(g) → Ti5Si4(s) + 4 CH3NCH2(g) + 2 H2(g)", "steps": [{"step": "Ti(N(CH3)2)4(g) → Ti(N(CH3)2)4*", "values": "as above"}, {"step": "Ti(N(CH3)2)4* → Ti(N(CH3)2)3* + N(CH3)2*", "values": "as above"}, {"step": "Ti(N(CH3)2)3* → Ti(N(CH3)2)2* + N(CH3)2*", "values": "as above"}, {"step": "Ti(N(CH3)2)2* → Ti(CH3NCH2)(N(CH3)2)* + H*", "values": "as above"}, {"step": "Ti(CH3NCH2)(N(CH3)2)* → Ti(N(CH3)2)* + CH3NCH2*", "values": "as above"}, {"step": "Ti(N(CH3)2)* → Ti(CH3NCH2)* + H*", "values": "as above"}, {"step": "Ti(CH3NCH2)* → Ti* + CH3NCH2*", "values": "as above"}, {"step": "N(CH3)2* → CH3NCH2* + H*", "times": "2", "values": "as above"}, {"step": "CH3NCH2* → CH3NCH2(g)", "times": "4", "values": "as above"}, {"step": "2 H* → H2*", "times": "2", "values": "as above"}, {"step": "H2* → H2(g)", "times": "2", "values": "as above"}, {"step": "Ti* → Ti(s)", "values": "as above"}, {"step": "5 TiSi(s) → Ti5Si4(s) + Si*", "times": "4/5", "reaction_energy_eV": {"rev-vdW-DF2": 0.77, "r²SCAN+rVV10": 0.93, "optB88-vdW": 0.72, "RPBE": 0.78}}, {"step": "1/2 Ti(s) + Si* → 1/2 TiSi2(s)", "times": "2", "reaction_energy_eV": {"rev-vdW-DF2": -1.04, "r²SCAN+rVV10": -1.15, "optB88-vdW": -0.98, "RPBE": -1.05}}, {"step": "5/6 TiSi2(s) → 1/6 Ti5Si4(s) + Si*", "times": "6/5", "reaction_energy_eV": {"rev-vdW-DF2": 0.4, "r²SCAN+rVV10": 0.43, "optB88-vdW": 0.32, "RPBE": 0.41}}]}, "by_thermodynamics": {"about": "Each reactant's most favourable overall reaction by itself or with the film, whatever its rate, among the calculated solids and this network's gases, by rev-vdW-DF2's free energy at 300 °C.", "Ti(N(CH3)2)4": {"reaction": "22 TiSi(s) + Ti(N(CH3)2)4(g) → 11 TiSi2(s) + 8 TiC(s) + 4 TiN(s) + 12 H2(g)", "electronic energy, and free energy at 200, 300 and 400 °C with each gas at 1 bar, in eV": {"rev-vdW-DF2": [-8.99, -17.62, -18.85, -20.09], "r²SCAN+rVV10": [-8.14, -16.77, -17.99, -19.24], "optB88-vdW": [-8.76, -17.4, -18.62, -19.86], "RPBE": [-3.68, -12.32, -13.54, -14.78]}, "agreement": "The functionals agree on the sign at 300 °C, where they differ by up to 5.31 eV, or 31% of its mean size."}, "SiH3CH3": {"reaction": "3 TiSi(s) + SiH3CH3(g) → 2 TiSi2(s) + TiC(s) + 3 H2(g)", "electronic energy, and free energy at 200, 300 and 400 °C with each gas at 1 bar, in eV": {"rev-vdW-DF2": [-0.01, -1.32, -1.52, -1.72], "r²SCAN+rVV10": [0.28, -1.02, -1.22, -1.43], "optB88-vdW": [0.23, -1.08, -1.27, -1.48], "RPBE": [0.69, -0.61, -0.81, -1.02]}, "agreement": "The functionals agree on the sign at 300 °C, where they differ by up to 0.71 eV, or 59% of its mean size."}}, "decomposition_in_the_gas": {"method": "Single points in Gaussian bases in our DFT code, on PBE0-D3(BJ) structures, for the single steps that a search with the learned potential OrbMol-v2 found likeliest. Saddles have transition-state theory's rates, and bonds that break without one a ceiling, from rejoining at every collision. The rates are for 10 Pa of the vapour in 100 Pa of N2, and are forward ones alone, so less is lost where the products rejoin. Surfaces, chains and routes of several steps aren't counted, and can be far faster. Against 5 measured rates of silanes' and aluminium alkyls' eliminations at high pressure, the rates were off by a mean factor of 18.1 in ωB97M-V, 19.8 in PBE0-D3(BJ) and 86.0 in r²SCAN-D4. As free-energy barriers, in ωB97M-V, 8 differences between them of over 0.2 eV (0.68 on average) were 29% off, and 100% had the right sign. So ωB97M-V missed our pass mark (tenfold, with differences under 50% off and 85% right in sign). No transition metal's rate was checked, nor the slowing at low pressure. These rates aren't in the simulation.", "Ti(N(CH3)2)4": {"fastest_at_400_°C": "Ti(N(CH3)2)4 → Ti(CH3NCH2)(N(CH3)2)2 + HN(CH3)2", "log10 of the calculated channels' forward rate per second at 200, 300 and 400 °C": {"ωB97M-V": [-4.0, -1.0, 1.2], "PBE0-D3(BJ)": [-3.4, 0.4, 2.3], "r²SCAN-D4": [-4.3, -0.2, 2.1], "ωB97M(2)": [-3.9, -0.7, 1.4], "CCSD(T)": [-4.5, -0.7, 1.4]}}, "SiH3CH3": {"fastest_at_400_°C": "SiH3CH3 → SiHCH3 + H2", "doubts": ["This molecule is one of the check's. At 915 °C and high pressure, ωB97M-V's rate for single molecules is 1.8 times too slow."], "log10 of the calculated channels' forward rate per second at 200, 300 and 400 °C": {"ωB97M-V": [-14.1, -9.2, -5.7], "PBE0-D3(BJ)": [-12.9, -8.2, -4.9], "r²SCAN-D4": [-12.6, -7.9, -4.7], "ωB97M(2)": [-15.1, -10.0, -6.4], "CCSD(T)": [-14.6, -9.5, -6.0]}}}}, "simulated_growth": {"about": "Simulated every 25 °C. Growth is the metal's atoms a nm² in the last cycle, and counts from 0.15. It's unlimited, as in chemical vapour deposition, if it's over 30 or if a dose of the precursor by itself still deposits over a quarter as much after 200 to 1,900 s of it, on the shared steps, which lack any traps or routes that this cycle's add. That deposit may then still be changing, by tenfold or more. What one reactant deposits otherwise is named at about that share, and etching is a net loss of the metal. Such rates assume an endless supply of gas. Self-limited growth needn't be saturated, since the cycle may clear the residues that stop a reactant by itself. A window is where growth is self-limited, the metal's share of the deposit is within 9 at.% of the film's, the precursor doesn't go on depositing with its residues, and no foreign solid is named. One is named only if it's favoured at the end of every dose (in unlimited growth, of the precursor's), among the elements and the incomplete set of compounds, nearly all binary, that were calculated. The face also has to hold over one atom a nm² of each of its foreign elements, even if only in whole ligands, so a solid may be favoured within a window too. Of several, the one that gains most for each of its atoms is named, though another may be more stable. All four functionals put every checked deposition from a halide, a carbonyl or RuO4 too far uphill, by about half of its enthalpy's mean size, so a lack of growth, or etching, may be false even where they agree.", "doubt": "Any metal from the precursor by itself grows at this compound face's rates, though it would soon cover the face, so such growth may be false. The precursor's carbon has no sink in the model's main runs, so any that stays shuts the face, and limits the growth by assumption. A lack of deposition by the precursor alone, or a window's upper end, is therefore no sign that it's stable. In the other limit, if its carbon can also become graphite with no barrier, which may be too easy, the precursor alone first goes on depositing at 200 °C in rev-vdW-DF2. Only bare C atoms and chains become graphite, so any other fragments can jam the face, and delay that by over 100 K.", "rev-vdW-DF2": {"outcomes": {"50 °C": "no growth of TiSi, with solid TiN favoured", "75 to 100 °C": "no growth of TiSi, with solid C favoured", "125 to 250 °C": "no growth of TiSi, with solid SiC favoured", "275 to 300 °C": "no growth of TiSi, with solid SiC favoured; the precursor by itself deposits more if its residues can form TiC", "325 to 400 °C": "no growth of TiSi, with solid SiC favoured", "425 to 650 °C": "no growth of TiSi, with solid SiC favoured; the precursor by itself deposits more if its residues can form TiC"}, "°C": [100, 150, 200, 250, 300, 350, 400], "Ti in a cycle": [0, 0.0052, 0, 0, 0, 0, 0.0053], "Si in a cycle": [0, 0.01, 0, 0, 0, 0, 0.011], "Ti from the precursor alone, with no sink for its carbon": [0, 0, 0.007, 0.0095, 0, 0.0059, 0.014], "the same if its residues can form solids": [0, 0, 0.013, 0.022, 0.35, 0.08, 0.15], "Ti from the precursor alone, if its residues can form solids, and its carbon graphite, with no barrier": [0, 0, 0.2, 2.7, 17, 150, 150], "still_changing_in_the_last_cycle": "175 °C", "C left in broken ligands by its first dose": [2.9, 4.4, 4.5, 5.8, 7.8, 7.8, 6.7], "at_400_°C_where_the_cycles_give_no_growth": {"left_on_each_nm2": {"Si*": 15, "C2*": 3.8, "N*": 1.0}, "most_limiting_step": "C2H2* → C2H2(g), in the dose and purge of SiH3CH3. Its barrier on the bare face is 2.58 eV. Made ten times faster both ways, it raises the growth a few cycles later from 0.0053 to 0.1, the most of 28 tried that pile up no residue. Over the last 20 of 200 more cycles the mean growth is 0.11 with that haste, and 0.0037 without."}}, "r²SCAN+rVV10": {"outcomes": {"50 to 125 °C": "no growth of TiSi, with solid C favoured", "150 to 300 °C": "no growth of TiSi, with solid SiC favoured", "325 to 650 °C": "no growth of TiSi, with solid SiC favoured; the precursor by itself deposits more if its residues can form TiC"}, "°C": [100, 150, 200, 250, 300, 350, 400], "Ti in a cycle": [0, 0, 0, 0, 0, 0.005, 0.0078], "Si in a cycle": [0, 0, 0.0065, 0, 0, 0.01, 0.016], "Ti from the precursor alone, with no sink for its carbon": [0, 0, 0.02, 0.0084, 0.015, 0.042, 0.06], "the same if its residues can form solids": [0, 0, 0.02, 0.013, 0.048, 1.5, 3.6], "Ti from the precursor alone, if its residues can form solids, and its carbon graphite, with no barrier": [0, 0, 0.02, 0.84, 4.7, 35, 230], "still_changing_in_the_last_cycle": "100, 200 and 475 to 500 °C", "C left in broken ligands by its first dose": [0.51, 3.3, 4.5, 5.0, 6.1, 7.7, 7.5], "at_400_°C_where_the_cycles_give_no_growth": {"left_on_each_nm2": {"Si*": 15, "C2*": 3.9, "N*": 0.75}, "most_limiting_step": "C2H2* → C2H2(g), in the dose and purge of SiH3CH3. Its barrier on the bare face is 2.73 eV. Made ten times faster both ways, it raises the growth a few cycles later from 0.0078 to 0.67, the most of 25 tried that pile up no residue. Over the last 20 of 200 more cycles the mean growth is 0.45 with that haste, and 0.0078 without."}}, "optB88-vdW": {"outcomes": {"50 °C": "no growth of TiSi, with solid SiC favoured", "75 to 100 °C": "no growth of TiSi, with solid C favoured", "125 to 250 °C": "no growth of TiSi, with solid SiC favoured", "275 °C": "no growth of TiSi, with solid SiC favoured; the precursor by itself deposits more if its residues can form TiC", "300 to 350 °C": "self-limited growth, off the film's composition, with solid C favoured; the precursor by itself deposits more if its residues can form TiC", "375 to 650 °C": "unlimited growth, off the film's composition, with solid C favoured; the precursor by itself deposits more if its residues can form TiC"}, "°C": [100, 150, 200, 250, 300, 350, 400], "Ti in a cycle": [0, 0, 0.019, 0.018, 0.52, 1.2, 2.1], "Si in a cycle": [0, 0, 0.038, 0.035, 1.0, 2.5, 4.2], "Ti from the precursor alone, with no sink for its carbon": [0, 0, 0.039, 0.082, 0.092, 0.16, 1.2], "the same if its residues can form solids": [0, 0, 0.043, 0.071, 8.4, 55, 38], "Ti from the precursor alone, if its residues can form solids, and its carbon graphite, with no barrier": [0, 0, 0.075, 2.4, 15, 120, 770], "still_changing_in_the_last_cycle": "50 and 325 to 400 °C", "C left in broken ligands by its first dose": [1.7, 4.6, 4.5, 5.5, 6.2, 7.5, 7.4], "at_275_°C_where_the_cycles_give_no_growth": {"left_on_each_nm2": {"Si*": 14, "C2*": 3.7, "N*": 1.4}, "most_limiting_step": "C2H2* → C2H2(g), in the dose and purge of Ti(N(CH3)2)4. Its barrier on the bare face is 2.46 eV. Made ten times faster both ways, it raises the growth a few cycles later from 0.027 to 1.1, the most of 24 tried that pile up no residue. Over the last 20 of 200 more cycles the mean growth is 0.42 with that haste, and 0.027 without."}}, "RPBE": {"outcomes": {"50 to 100 °C": "no growth of TiSi, with solid C favoured", "125 to 150 °C": "no growth of TiSi, with solid SiC favoured", "175 to 650 °C": "no growth of TiSi"}, "°C": [100, 150, 200, 250, 300, 350, 400], "Ti in a cycle": [0, 0, 0, 0, 0, 0, 0], "Si in a cycle": [0, 0, 0, 0, 0, 0, 0], "Ti from the precursor alone, with no sink for its carbon": [0, 0, 0, 0, 0, 0, 0], "Ti from the precursor alone, if its residues can form solids, and its carbon graphite, with no barrier": [0, 0, 0, 0, 0, 0, 0], "C left in broken ligands by its first dose": [0, 0, 0, 0, 0, 0, 0], "at_400_°C_where_the_cycles_give_no_growth": {"left_on_each_nm2": {"Si*": 14}}}, "rev-vdW-DF2, if every adsorbate crowds every other": {"50 °C": "no growth of TiSi, with solid TiC favoured", "75 °C": "no growth of TiSi, with solid TiN favoured", "100 to 175 °C": "no growth of TiSi, with solid C favoured", "200 °C": "no growth of TiSi", "225 °C": "no growth of TiSi; the precursor by itself deposits more if its residues can form TiC", "250 °C": "no growth of TiSi", "275 °C": "no growth of TiSi, with solid Si3N4 favoured", "300 °C": "no growth of TiSi, with solid Si3N4 favoured; the precursor by itself deposits more if its residues can form TiC", "325 °C": "no growth of TiSi; the precursor by itself deposits more if its residues can form TiC", "350 to 375 °C": "no growth of TiSi, with solid Si3N4 favoured; the precursor by itself deposits more if its residues can form TiC", "400 to 550 °C": "no growth of TiSi; the precursor by itself deposits more if its residues can form TiC", "575 to 650 °C": "no growth of TiSi"}}, "one_simulated_cycle": {"about": "Cycle 100 of rev-vdW-DF2's simulation at 400 °C, on each nm². Only the largest amounts are given.", "doses": [{"dose": "Ti(N(CH3)2)4", "gases_given_off_less_taken_up": {"CH3NCH2(g)": 0.02, "H2(g)": 0.012, "Ti(N(CH3)2)4(g)": -0.0053}, "left_after_its_purge": {"Si*": 15, "C2*": 3.8, "N*": 1.0}, "change_in_solids": {}}, {"dose": "SiH3CH3", "gases_given_off_less_taken_up": {"H2(g)": 0.029, "SiH3CH3(g)": -0.011}, "left_after_its_purge": {"Si*": 15, "C2*": 3.8, "N*": 1.0}, "change_in_solids": {}}]}, "simulated_window_up_to_400_°C": {"rev-vdW-DF2": "none", "r²SCAN+rVV10": "none", "optB88-vdW": "none", "RPBE": "none", "agreement": "No functional has one.", "rev-vdW-DF2, if every adsorbate crowds every other": "none", "self-limited growth, without the window's other conditions": {"rev-vdW-DF2": "none", "r²SCAN+rVV10": "none", "optB88-vdW": "300 to 350 °C", "RPBE": "none"}}}